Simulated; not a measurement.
{"formula": "Li2InVF6", "space_group": "P1", "property": "orbital make-up of the electronic states", "method": {"name": "r²SCAN+U (U = 1 eV on V), with Löwdin's projections of the states", "program": "our DFT code", "known_error": "In our tests on eleven compounds of Cr to Ni, VASP's U, which acts on other orbitals than our DFT code's, gave the d states 1 to 9 points more of the valence edge, in one made the lowest empty state another band's, and moved the d states' centre up by up to 0.4 eV and the anion's p down by up to 0.6 in the five where those were compared, while another choice of orbitals often changes a share by 10 to 60% of itself."}, "notes": ["Our DFT code projects the states on free atoms' orbitals, made orthogonal by Löwdin's method, and our own script averages over energy, so counts and shares are approximate.", "A shell's centre is the mean energy of the middle 80% of its filled states, over all its element's atoms, and its marks are the means around their 10% and 90% points. Its count includes its share of the bonds, so a formally empty shell has one too.", "What a shell has below the lowest energy that is counted, as in the 2s bands of N, O and F, is left out, so its count can be short.", "Energies are from the valence-band top, and states are counted down to −12 eV, or −17 for In 5s. A shell may have gaps between its marks, so its centre is a mean and needn't be a level. Weight in a distant band can pull a mark far out, and the centre too.", "The U lowers the filled states of the shell that it acts on and raises the empty ones, so these figures depend on its size.", "The shares of the highest filled and the lowest empty state are means over any states that are degenerate with them. Those within 0.3 eV can differ, since a flatter band nearby can outweigh that state.", "The rest of the states lies in shells that aren't named, such as most elements' outer s, or in no orbital, as between the atoms. Most metals' empty p shells aren't projected on, so their neighbours' counts and shares take in part of that weight.", "These states are calculated without spin–orbit coupling, which would split In 5p.", "The remaining notes are on the crystal's structure and ground state.", "In our tests on five chlorides and bromides, the gap in r²SCAN with a U was up to 1.5 eV too narrow. We have tested no fluoride, whose gap may be several eV too narrow.", "r²SCAN+U can choose the wrong magnetic order, or give one to a crystal that really has none."], "caution": "The crystal's structure or ground state is in some doubt; see the notes after the results.", "values": {"filled_shells": {"In 5s": {"electrons_per_atom": 1.8, "centre_eV": -1.77, "lower_mark_eV": -6.0, "upper_mark_eV": -0.8}, "In 5p": {"electrons_per_atom": 0.4, "centre_eV": -4.95, "lower_mark_eV": -6.1, "upper_mark_eV": -2.0}, "V 3d": {"electrons_per_atom": 2.9, "centre_eV": -2.42, "lower_mark_eV": -6.1, "upper_mark_eV": -0.1}, "F 2p": {"electrons_per_atom": 5.7, "centre_eV": -4.82, "lower_mark_eV": -6.1, "upper_mark_eV": -3.8}}, "shares_within_0.3_eV_of_the_valence_band_top_percent": {"V 3d": 78, "F 2p": 18, "In 5s": 2, "In 5p": 1, "the rest": 1}, "shares_within_0.3_eV_of_the_conduction_band_bottom_percent": {"V 3d": 87, "F 2p": 11, "In 5p": 1, "the rest": 1}, "shares_of_the_highest_filled_state_percent": {"V 3d": 61, "F 2p": 24, "In 5s": 13, "In 5p": 1, "the rest": 1}, "shares_of_the_lowest_empty_state_percent": {"V 3d": 87, "F 2p": 9, "In 5p": 2, "the rest": 1}, "other_spins_edge_below_the_valence_band_top_eV": 0.64, "other_spins_edge_above_the_conduction_band_bottom_eV": 1.24, "top_and_bottom_have_opposite_spins": false}, "structure": {"cell": {"a": 5.314, "b": 5.733, "c": 5.793, "alpha": 63.49, "beta": 63.16, "gamma": 84.27}, "sites": [["Li", "1a", 0, 0, 0], ["Li", "1a", 0.2427, 0.4243, 0.1031], ["In", "1a", 0.2786, 0.7545, 0.4369], ["V", "1a", 0.5954, 0.1241, 0.5992], ["F", "1a", 0.3035, 0.2711, 0.8568], ["F", "1a", 0.3097, 0.8054, 0.8676], ["F", "1a", 0.3927, 0.2195, 0.366], ["F", "1a", 0.7642, -0.0019, 0.853], ["F", "1a", 0.8341, 0.9366, 0.3783], ["F", "1a", 0.8593, 0.4281, 0.3368]], "relaxed_in": "r²SCAN+U (U = 1 eV on V)", "starting_structure": "a calculated one from the Alexandria database"}, "ground_state": {"method": "r²SCAN+U", "program": "our DFT code", "energy_above_hull_meV_per_atom": 72, "magnetic_order": "ferromagnetic", "kind_of_order_is_decided_in_this_method": false}, "notes_on_the_results": {"notes": ["The remaining notes are on the crystal's structure and ground state.", "The magnetic order is undecided, since the lowest states are too close to rank with confidence.", "The gap depends on the order: in r²SCAN+U and on the same k-points, another state, with opposed spins and no net moment, has a gap that is 0.08 eV wider.", "The electrons with a U may settle in several states, and this is the lowest that a search found in this cell."]}, "run_times": {"this_property": ["Our DFT code, r²SCAN+U single point with density of states (10 atoms, 180 k-points, 1,584-point k-mesh for the density of states, spin-polarised): 2.4 min on 16 vCPUs (Intel Xeon)."]}}